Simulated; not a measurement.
{"step": "RuH(PF2)2(PF3)2* → Ru(PF2)2(PF3)2* + H*", "face": "Ru(0001)", "about": "Part of a network of reactions for the thermal atomic layer deposition of Ru on itself. The slab was cut from the crystal at rev-vdW-DF2's lattice (a = 2.711, c = 4.276 Å), and is 6.4 Å thick, with its lowest 50% of atoms held. In rev-vdW-DF2's tests of this slab with Cl, CO and an adatom, a finer k-mesh than the energies' moved an energy of adsorption by up to 0.01 eV (0.5%), a wider cell (where the site was the same) by 0.01 eV (0.6%), and more held layers by 0.07 eV (3.3%), where the percentages are of those energies' mean size.", "method": "Plane-wave PAW DFT in our DFT code. rev-vdW-DF2 made the structures and vibrations, from starts that learned potentials proposed, and r²SCAN+rVV10, optB88-vdW and RPBE are single points on those structures. optB88-vdW is close kin to rev-vdW-DF2, so their agreement shows little, and RPBE has no dispersion, so it binds large fragments too weakly. A star marks what is adsorbed. Each fragment is alone in its cell on a clean face, where a film that grows is crowded and rough. Energies are electronic, with no zero-point energy unless they say so. The slab is Ru100, with its lowest 50 atoms held, in a cell of 1.59 nm² by 25 Å, with a dipole correction. Its k-mesh is 2×2 shifted for structures and 3×3 shifted for energies, which are extrapolated from a Gaussian smearing of 0.2 eV. Each energy had a search for lower electronic states. rev-vdW-DF2's also tested for a magnet, and the other methods have spin only where it found one. Wavenumbers are with the slab held still, so by the reduced mass the stretch of a bond to one of its atoms is too low, by up to about half where that atom is much the lighter. Reactants and products are each at their lowest found, and apart, from runs that aren't among those timed here. Atoms count as bonded within 1.22 times the sum of their covalent radii plus 0.1 Å, and hollows of different stacking aren't told apart.", "search": "The learned potential PET-MAD began 18 scans and 40 guesses with the bonds half made, and refined the lowest, which it also tried at 24 other places. Another learned potential climbed from 32 copies of the lowest tops. DFT tried 3 of the lowest paths, and a lower one may exist. Moves between sites and conformers are taken to be faster than the step. One calculator jumped between all these structures, which is the likely cause of any warning on its trajectory's energy.", "known_errors": ["Against 15 barriers of small molecules on Ru, Rh, Ir and NiAl, derived from measurements (three are those of functionals that match molecular beams, one of them RPBE), the mean absolute error was 0.41 eV (46% of the mean size) in rev-vdW-DF2, 0.50 (55%) in r²SCAN+rVV10, 0.35 (39%) in optB88-vdW and 0.16 (18%) in RPBE. On average rev-vdW-DF2 put the 7 from the gas 0.56 eV (77%) too low, the 5 splittings on the surface 0.29 eV (31%) too low and the 3 recombinations 0.28 eV (22%) too high. In rev-vdW-DF2, 29 differences between them of over 0.2 eV (0.87 on average) were 58% off, and 86% had the right sign. So rev-vdW-DF2 missed our pass mark (0.2 eV and 25%, with differences under 50% off and 85% right in sign). RPBE met it. Trends between faces are barely tested. No measured case had a halogen, a precursor or a large ligand, or was on Mo or a silicide.", "In all 26 whole reactions that were checked against tabulated enthalpies (of metal halides, carbonyls and RuO₄), all four methods put the way from the gaseous precursor to the film too far uphill, by a mean 1.6 to 1.9 eV a molecule (47% to 57% of the mean size). Their spread doesn't show this error, and how it's shared among the steps is unknown.", "A random 162 steps were searched again on PET-MAD alone, about three times as hard and from another seed. In rev-vdW-DF2 its top was over 0.1 eV lower (about 14% of a typical barrier) in 24, and that much higher in 11. Only 10 of the lower ones were converged saddles that lead to the products, and those were at most 0.5 eV lower.", "As a test of the program alone, VASP made r²SCAN+rVV10 single points on the same structures for 1099 steps of smaller fragments without spin. Its barriers differed from our DFT code's by a mean 0.004 eV (0.6% of their mean size), and by at most 0.03."], "outcome": "The top is a saddle that was converged on DFT's forces, with a negative curvature along its mode. DFT relaxations from its two sides gave the structures before and after it. Those could stop at 0.05 eV/Å, so either may be a shelf and no true minimum.", "top_above_the_reactants_eV": {"rev-vdW-DF2": 0.0, "r²SCAN+rVV10": 0.04, "optB88-vdW": 0.06, "RPBE": 0.06, "range": "0.06 eV, of values near zero (0.06 eV without RPBE)"}, "reaction_energy_eV": {"rev-vdW-DF2": -0.24, "r²SCAN+rVV10": -0.22, "optB88-vdW": -0.19, "RPBE": -0.2, "range": "0.05 eV, 24% of their mean size (0.05 eV without RPBE)", "signs": "agree"}, "rates": {"about": "By transition-state theory, at kT/h over the highest in free energy of the top and the two sides, with no tunnelling, diffusion or count of equivalent paths. Where two fragments meet, a constant is per site, and is to be multiplied by both coverages. The adsorbate's atoms vibrate harmonically on a rigid slab, with imaginary modes and those under 50 cm⁻¹ raised to that, which understates the entropy of what is loosely bound.", "°C": [200, 300, 400], "forward": {"rev-vdW-DF2_zero_point_change_to_the_top_eV": -0.06, "rev-vdW-DF2_prefactor_over_the_top_at_300_°C_per_s": "5.0e+12", "log10_rate_constant_per_s": {"rev-vdW-DF2": [13.0, 13.1, 13.1], "r²SCAN+rVV10": [12.9, 12.9, 12.9], "optB88-vdW": [12.7, 12.7, 12.8], "RPBE": [12.6, 12.7, 12.7], "range": [0.4, 0.4, 0.4], "range_without_RPBE": [0.3, 0.4, 0.3]}}, "backward": {"rev-vdW-DF2_zero_point_change_to_the_top_eV": -0.04, "rev-vdW-DF2_prefactor_over_the_top_at_300_°C_per_s": "7.7e+12", "log10_rate_constant_per_s": {"rev-vdW-DF2": [10.4, 10.9, 11.3], "r²SCAN+rVV10": [10.4, 10.9, 11.2], "optB88-vdW": [10.6, 11.0, 11.3], "RPBE": [10.4, 10.9, 11.2], "range": [0.2, 0.1, 0.1], "range_without_RPBE": [0.2, 0.1, 0.1]}}}, "in_rev-vdW-DF2": {"apart": {"RuH(PF2)2(PF3)2*": "Ru to 3 Ru; P to 1 Ru; P to 3 Ru; H to 1 Ru", "Ru(PF2)2(PF3)2*": "Ru to 3 Ru; P to 3 Ru; P to 2 Ru", "H*": "H to 3 Ru"}, "along_the_path": {"before": {"eV_against_the_top_on_the_structures_mesh": -0.02, "parting_Ru1–H16_Å": 1.96, "bonded": "Ru to 3 Ru; P to 3 Ru (×2); H to 2 Ru"}, "top": {"eV_against_the_top_on_the_structures_mesh": 0.0, "parting_Ru1–H16_Å": 2.26, "bonded": "Ru to 3 Ru; P to 3 Ru (×2); H to 2 Ru"}, "after": {"eV_against_the_top_on_the_structures_mesh": -0.03, "parting_Ru1–H16_Å": 2.81, "bonded": "Ru to 3 Ru; P to 3 Ru (×2); H to 3 Ru"}}, "at_the_top": {"bonds_to_the_slab_Å": {"Ru1–Ru(s)": [2.66, 2.68, 3.04], "P11–Ru(s)": [2.3, 2.66, 2.94], "P14–Ru(s)": [2.32, 2.6, 2.87], "H16–Ru(s)": [1.83, 1.9]}, "own_bonds_Å": {"Ru1–P3": 2.19, "F2–P3": 1.59, "P3–F4": 1.57, "P3–F5": 1.57, "Ru1–P7": 2.23, "F6–P7": 1.57, "P7–F8": 1.57, "P7–F9": 1.57, "Ru1–P11": 2.4, "F10–P11": 1.61, "P11–F12": 1.64, "Ru1–P14": 2.46, "F13–P14": 1.63, "P14–F15": 1.62}, "bader_charge_e": -0.57, "bader_charges_e": {"Ru1": 0.04, "F2": -0.81, "P3": 2.4, "F4": -0.8, "F5": -0.79, "F6": -0.78, "P7": 2.44, "F8": -0.78, "F9": -0.79, "F10": -0.79, "P11": 1.37, "F12": -0.8, "F13": -0.8, "P14": 1.34, "F15": -0.8}, "work_function_eV": {"clean": 5.29, "with_it": 5.65}, "d_band_centre_of_the_bonded_atoms_when_clean_eV": -1.46, "largest_move_of_a_slab_atom_Å": 0.07, "wavenumbers_cm-1": "329i 23 30 41 43 51 59 68 75 83 102 129 165 166 169 178 180 181 187 189 200 201 208 253 284 298 310 343 352 358 361 372 383 405 486 500 671 699 704 737 766 813 834 835 843 855 868 1162", "structure_Å": "Ru1 0.00 0.00 2.24; F2 -2.68 1.84 2.76; P3 -1.22 1.48 3.29; F4 -0.71 2.95 3.50; F5 -1.64 1.19 4.78; F6 -0.27 -1.48 5.18; P7 0.75 -0.93 4.13; F8 1.61 -0.05 5.11; F9 1.69 -2.18 4.02; F10 2.01 2.44 3.22; P11 2.01 1.31 2.07; F12 3.22 0.44 2.75; F13 -3.03 -1.09 2.97; P14 -1.81 -1.64 2.04; F15 -1.45 -2.87 3.05; H16 1.26 -1.56 1.19; Ru(s) -1.34 -0.17 -0.05; Ru(s) 1.41 -0.21 -0.03; Ru(s) 0.02 2.12 0.05; Ru(s) 2.74 2.15 0.05; Ru(s) -2.66 -2.52 0.07; Ru(s) 0.07 -2.53 0.07"}}, "notes": ["Whatever has over nine atoms other than H is in a wider cell than the rest. Each energy is taken against its own cell's clean slab."], "run_times": ["a search for a fragment's poses with the learned potential PET-MAD (116 atoms): 972 s on 16 vCPUs (AMD EPYC).", "a search for a step's saddles with the learned potential PET-MAD (116 atoms): 1,055 s on 16 vCPUs (AMD EPYC).", "rev-vdW-DF2 search for a saddle and its ends in our DFT code, with the learned potential PET-MAD choosing the steps (116 atoms): 1,866 s on 16 vCPUs (Intel Xeon).", "rev-vdW-DF2 relaxation of a slab in our DFT code (100 atoms): 82 s on 16 vCPUs (AMD EPYC).", "rev-vdW-DF2 single point on a slab in our DFT code, with a search for lower electronic states, 3 runs (100 to 116 atoms): 47 to 908 s each on 16 vCPUs (AMD EPYC).", "r²SCAN+rVV10 single point on a slab in our DFT code, with a search for lower electronic states, 2 runs (100 to 116 atoms): 266 to 373 s each on 16 vCPUs (AMD EPYC).", "optB88-vdW single point on a slab in our DFT code, with a search for lower electronic states, 2 runs (100 to 116 atoms): 78 to 161 s each on 16 vCPUs (AMD EPYC, Intel Xeon).", "RPBE single point on a slab in our DFT code, with a search for lower electronic states, 2 runs (100 to 116 atoms): 54 to 86 s each on 16 vCPUs (AMD EPYC).", "searches for saddles and their ends with a learned potential, and not DFT (116 atoms): 7 s on one shared H100.", "rev-vdW-DF2 force constants of an adsorbate by finite differences in our DFT code, 3 runs (116 atoms): 1,005 to 1,475 s each on 16 vCPUs (AMD EPYC, Intel Xeon)."]}